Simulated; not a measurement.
{"formula": "ZrP2O7", "space_group": "Pnnm", "property": "point defect", "of": {"defect": "C on O's site", "site": ["O", "2c", 0, 0.5, 0]}, "method": {"name": "DD-RSH-CAM supercell at one k-point, with the atoms held where r²SCAN left them after a search in PBEsol, and corrected for its size", "program": "VASP 6.6.1, with our DFT code for the band gap and the permittivities, and pydefect 0.10.1 for the correction", "known_error": "Four deep acceptors' levels were 0.4 to 1.2 eV deeper than measured."}, "notes": ["Each charge's spin was chosen at a k-point that splits degenerate levels, and in PBEsol unless another came close there, so a higher one may be the true one. Only the nearest neighbours are listed, so longer bonds may be left out.", "The remaining notes are on the crystal's structure and ground state.", "A real form can lie above another if it is made at high pressure or temperature. DFT can also misrank two forms, as r²SCAN puts rutile above anatase, and hcp Co above bcc.", "The gap in r²SCAN is typically 20 to 30% too narrow, by our tests."], "caution": "Some of these results are doubtful; see the notes after them.", "structure": {"cell": {"a": 6.797, "b": 8.482, "c": 5.442}, "sites": [["Zr", "2a", 0, 0, 0], ["P", "4g", 0.1889, 0.3932, 0], ["O", "2c", 0, 0.5, 0], ["O", "4g", 0.1189, 0.2242, 0], ["O", "8h", 0.198, 0.933, 0.2691]], "relaxed_in": "r²SCAN", "starting_structure": "a measured one from the Crystallography Open Database"}, "values": {"host_band_gap_eV": 9.02, "stable_charges": [2, 0, -1, -2], "transition_levels": [{"charges": "+2/0", "above_valence_band_eV": 3.71, "below_conduction_band_eV": 5.3}, {"charges": "0/-1", "above_valence_band_eV": 6.11, "below_conduction_band_eV": 2.91}, {"charges": "-1/-2", "above_valence_band_eV": 6.64, "below_conduction_band_eV": 2.38}]}, "ground_state": {"method": "r²SCAN", "program": "our DFT code", "energy_above_hull_meV_per_atom": 19, "magnetic_order": "none"}, "notes_on_the_results": {"notes": ["The perfect crystal gains by a distortion that a defect or a carrier set off in another calculation, so it is probably unstable at 0 K, and these numbers are for the undistorted form.", "Charges from +2 to −2 were calculated, in a supercell of 80 atoms whose images lie 10.9 Å apart. There, at one mean-value k-point, away from Γ, VASP relaxed 20 defect structures with PBEsol, and then, with r²SCAN, the best at each charge that the defect held. A relaxation stops, often at its first step in the second functional, once it is predicted to gain under 4 meV more in the first or 8 meV in the second, and that gain is counted. One that runs out of steps may have up to 50 meV left. The size correction (after Kumagai and Oba) uses a static permittivity of 7.8 to 8.3 by axis. Of three sites it is on the one that is lowest at a charge of −2, by 1.06 and 1.28 eV in PBEsol. Its other charges were started only there, and on another site its levels may differ.", "VASP then ran DD-RSH-CAM on five of the defect's structures and on the perfect cell, with the atoms held. Those are the states that were stable in r²SCAN or might become so, and the hybrid hasn't tested any other charge. The valence-band top is the perfect cell's highest level, moved by r²SCAN's step from its k-point to the true top, and the gap of 9.0 eV is DD-RSH-CAM's by our DFT code. DD-RSH-CAM's share of exact exchange falls from 100% at short range to 37% at long range, which is the inverse of the crystal's electronic permittivity, and is half way between at 0.4 Å. Where a band edge is made of d levels whose shell isn't full, DD-RSH-CAM's gap can be far too wide: by 1 to 3 eV in the monoxides from MnO to NiO (Liu et al., 2020, J. Phys.: Condens. Matter 32, 015502). In our tests it is 0.7 eV too wide in TiO₂, whose shell is empty, and in LiCoO₂, whose cobalt has no moment, it is 6.5 eV where HSE06 gives 4.2.", "As the Fermi level rises through the gap, the defect's charge goes from +2 to 0, then −1, then −2. (+2/0) lies 3.71 eV above the valence-band top and 5.30 eV below the conduction-band bottom. It takes more than one electron at once (negative U), and there the charge +1 lies 0.27 eV higher. (0/−1) lies 6.11 eV above the valence-band top and 2.91 eV below the conduction-band bottom. (−1/−2) lies 6.64 eV above the valence-band top and 2.38 eV below the conduction-band bottom.", "Counting from the valence-band top, the study from r²SCAN's energies, in HSE06's gap of 6.1 eV, has (+2/0) at 2.21 eV; (0/−1) at 3.76 eV; (−1/−2) at 5.00 eV. That puts (+2/0) 3.86 eV, (0/−1) 2.31 eV and (−1/−2) 1.07 eV below HSE06's conduction-band bottom.", "At a charge of −2, it has 2 P at 1.58 Å, where O had 2 P at 1.57 Å, and lies 0.3 Å off the site. At a charge of −1, with one unpaired electron and 76% of the atoms' spin on one C, it has 2 P at 1.66 Å, where O had 2 P at 1.57 Å, and lies 0.5 Å off the site. At a charge of 0, with two unpaired electrons and 77% of the atoms' spin on one C, it has 2 P at 1.72 Å, where O had 2 P at 1.57 Å, and lies 0.3 Å off the site. At a charge of +2, it has 1 O at 1.20 Å, where O had 2 P at 1.57 Å (of which 2 P are now 1.82 to 1.88 Å away), and lies 1.1 Å off the site, and 2 O atoms have moved 1.1 to 1.4 Å off their sites.", "At a charge of +2, DD-RSH-CAM leaves a force of 1.2 eV/Å, net of any in the perfect cell, on an atom, so that state might gain up to some tenths of an eV by relaxing.", "The remaining notes are on the crystal's structure and ground state.", "Its volume ends 6% larger than in the measured structure from which it began, which is beyond the usual error.", "The crystal lies 19 meV per atom above another structure of this formula, one built by analogy with a form of HfP₂O₇, in space group P2_1/c."]}, "run_times": {"this_property": ["Our DFT code, r²SCAN DFPT permittivity and Born charges with their ground state (20 atoms, 36 k-points, further k-points of its own for the field's response): 10 s on 16 vCPUs (AMD EPYC).", "Our DFT code, RPA@r²SCAN dielectric matrix at one q-point with its ground state (20 atoms, 2 k-points, 1,309 empty bands, 150 eV screening cutoff): 23 s on 16 vCPUs (AMD EPYC).", "Our DFT code, DD-RSH-CAM single point (20 atoms, 24 k-points): 50 s on 16 vCPUs (AMD EPYC).", "Our DFT code, DD-RSH-CAM's screened stand-in single point with band energies (20 atoms, 24 k-points, bands at 3 k-points): 2.3 min on 16 vCPUs (Intel Xeon).", "Our DFT code, r²SCAN single point (20 atoms, 36 k-points): 9 s on 4 vCPUs (Intel Xeon).", "Our DFT code, HSE06 single point with band energies (20 atoms, 24 k-points, bands at 3 k-points): 65 s on 16 vCPUs (Intel Xeon).", "Our DFT code, r²SCAN single point with band energies (20 atoms, 90 k-points, bands at 4 k-points): 20 s on 4 vCPUs (Intel Xeon).", "Our DFT code, r²SCAN DFPT Γ-point phonons, permittivity and Born charges with their ground state (20 atoms, 36 k-points, further k-points of its own for the field's response): 35 s on 16 vCPUs (AMD EPYC).", "pydefect, finite-size charge corrections, 23 runs: 2 to 3 s each on 4 vCPUs (AMD EPYC), summing to 59 s.", "Its runs, timed or not, include those on the perfect crystal, and the semilocal search for the defect's structures."]}}